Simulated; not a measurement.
{"formula": "Na2Al2TeS3", "space_group": "C2", "property": "lattice thermal conductivity", "of": {"temperature_K": 300}, "method": {"name": "the phonons' Boltzmann equation by relaxation times, with three-phonon and isotope scattering, and wave-like tunnelling between branches, on forces from r²SCAN+rVV10", "program": "The DFT code and phono3py 4.13, with our own scripts for the force constants", "known_error": "In our tests near 300 K, some in PBEsol, crystals that were too anharmonic for this method or had imaginary modes came out at 0.3 to 4 times the measured value."}, "notes": ["Te and S are ordered here on sites with like surroundings, over which a real sample may mix them at random. The conductivity is the ordered model's. Scattering by disorder is left out, so the disordered alloy's may be several times lower, above all where it mixes unlike masses.", "An element's sites are numbered in the order in which the structure lists them.", "Wavevectors q are in the reciprocal axes of the conventional cell.", "The values leave out spin–orbit coupling.", "The remaining notes are on the crystal's structure and ground state.", "The gap in r²SCAN+rVV10 is typically 20 to 30% too narrow, by our tests."], "caution": "Some of these results are doubtful; see the notes after them.", "structure": {"cell": {"a": 11.027, "b": 6.356, "c": 6.619, "beta": 122.43}, "sites": [["Na", "4c", 0.1574, 0, 0.8857], ["Al", "4c", 0.1332, 0.4486, 0.3984], ["Te", "2a", 0, 0.6642, 0], ["S", "2b", 0, 0.2637, 0.5], ["S", "4c", 0.2471, 0.7035, 0.6754]], "relaxed_in": "r²SCAN+rVV10", "starting_structure": "a calculated one, made by putting other elements into a structure from the Materials Project or the Crystallography Open Database and relaxing it with the learned potential PET-OMat"}, "values": {"conductivity_W_per_m_K": null}, "ground_state": {"method": "r²SCAN+rVV10", "program": "dft", "energy_above_hull_meV_per_atom": 17, "magnetic_order": "none"}, "notes_on_the_results": {"notes": ["The conductivity isn't settled, since the fitted force constants give imaginary phonons, among them a long sound wave of 5i cm⁻¹ at q = (0, 1/7, 0) (in the Brillouin zone of C2), moving the atoms mostly along c, with 40% of its kinetic energy on Te, 28% on S (18% on S2), 16% on Na and 16% on Al, which may be the fit's error or a real instability.", "With the imaginary modes simply left out, phono3py gives 1.7 W/(m K) at 300 K, as a mean over directions, with principal values from 1.5 to 1.8. That is by relaxation times and tunnelling, and without four-phonon scattering. It may be far off, and counts as no value. In our test in DFT, five real crystals with modes of up to 110i cm⁻¹ came out at 0.3 to 1.9 times their measured conductivities.", "A separate calculation of its harmonic spectrum, by frozen waves, found no imaginary mode at its own wavevectors."]}, "run_times": {"this_property": ["Drawing of randomly displaced supercells: 2 s on 4 vCPUs (Intel Xeon).", "r²SCAN+rVV10 single point, 140 runs: from 6 s (32 atoms, 2×2×2 k-mesh) to 19 s (40 atoms, 18 k-points) on 16 vCPUs, summing to 23 min.", "r²SCAN+rVV10 single point, 42 runs (24 atoms): from 9 s to 16 s (both of those: 12 k-points) on 4 vCPUs (Intel Xeon), summing to 10 min.", "r²SCAN DFPT permittivity and Born charges with their ground state (8 atoms, 48 k-points, further k-points of its own for the field's response): 26 s on 16 vCPUs (Intel Xeon).", "phono3py, harmonic phonons, after a fit of force constants to given forces (8 atoms, 1,694 q-points): 63 s on 16 vCPUs (AMD EPYC).", "phono3py, phonon Boltzmann transport by relaxation times with three-phonon scattering, after a fit of force constants to given forces (8 atoms, 1,694 q-points): 4.2 min on 16 vCPUs (AMD EPYC).", "Together these used 8.3 vCPU-hours."]}}